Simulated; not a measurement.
{"formula": "Sc2S3", "space_group": "C2/m", "property": "point defect", "of": {"defect": "Mg on Sc's site", "site": ["Sc", "2d", 0, 0.5, 0.5]}, "method": {"name": "r²SCAN supercell at one k-point, searched from several starting structures in PBEsol, corrected for its size, and set against HSE06's band edges", "program": "VASP 6.6.1, with our DFT code for the band edges and the permittivity, and pydefect 0.10.1 for the correction", "known_error": "Twenty-four acceptors' levels were 0.26 eV from measured ones on average, and mostly too deep; formation energies were 0.5 eV off for Schottky and Frenkel pairs, nearly all in halides, and a like calculation of neutral oxygen vacancies was 0.8 eV off."}, "notes": ["Only the nearest neighbours are listed, so longer bonds may be left out.", "The remaining notes are on the crystal's structure and ground state.", "The gap in r²SCAN is typically 20 to 30% too narrow, by our tests."], "caution": "Some of these results are doubtful; see the notes after them.", "structure": {"cell": {"a": 6.404, "b": 11.076, "c": 6.37, "beta": 109.55}, "sites": [["Sc", "2a", 0, 0, 0], ["Sc", "2d", 0, 0.5, 0.5], ["Sc", "4g", 0, 0.3328, 0], ["S", "4i", 0.2622, 0, 0.7556], ["S", "8j", 0.2487, 0.338, 0.7595]], "relaxed_in": "r²SCAN", "starting_structure": "a calculated one from the Materials Project"}, "values": {"host_band_gap_eV": 1.92, "stable_charges": [0, -1], "transition_levels": [{"charges": "0/-1", "above_valence_band_eV": 0.02, "below_conduction_band_eV": 1.9, "kind": "shallow acceptor"}], "formation_energy_with_fermi_level_at_valence_band_top_eV": {"+1": 1.5, "0": 1.4, "-1": 1.42}, "formation_energy_with_fermi_level_in_mid_gap_eV": 0.46, "growth_for_these_energies": {"favours_the_defect": "most", "chemical_potentials_from_elements_at_0_K_eV": {"Mg": -3.47, "Sc": -5.48}, "in_equilibrium_with": ["elemental S", "solid MgSc₂S₄ from the Materials Project"]}}, "ground_state": {"method": "r²SCAN", "program": "our DFT code", "energy_above_hull_meV_per_atom": 0, "magnetic_order": "none"}, "notes_on_the_results": {"notes": ["Charges from +1 to −1 were calculated, in a supercell of 50 atoms whose images lie 10.4 Å apart. There, at one mean-value k-point, away from Γ, VASP relaxed eleven defect structures with PBEsol, and then, with r²SCAN, the best at each charge that the defect held. A relaxation stops, often at its first step in the second functional, once it is predicted to gain under 4 meV more in the first or 8 meV in the second, and that gain is counted. One that runs out of steps may have up to 50 meV left. The size correction (after Kumagai and Oba) uses a static permittivity of 20 to 22 by axis. Of three sites it is on the one that is lowest at a charge of −1, by 0.12 and 0.18 eV in PBEsol. Its other charges were started only there, and on another site its levels may differ.", "Aligned by the mean electrostatic potential, HSE06's valence-band top lies 0.30 eV below r²SCAN's, and its conduction-band bottom 0.29 eV above r²SCAN's, whose gap is 1.33 eV with the supercell's settings. Unless it is said below, a deep level stays put while those edges move, so its depth changes by that edge's shift.", "The level (0/−1) is shallow: no deeper state of its hole was found by a search that began in PBEsol, and a hydrogen-like model with a calculated band mass of 0.58 free-electron masses binds it by roughly 0.018 eV. No positive state was found to be stable in the gap (though the crossing (+1/−1) lies only 0.04 eV inside the valence band).", "At a charge of −1, it has 6 S at 2.60 Å, where Sc had 6 S at 2.59 Å.", "At a charge of +1 it or the atoms near it can rearrange, but the best such structure that was found misses being stable by 0.10 eV where it comes nearest: it has 6 S at 2.38 to 2.78 Å, where Sc had 6 S at 2.59 Å, and lies 0.5 Å off the site, and 2 S atoms have moved 0.7 Å towards the defect's site, and two S have formed a bond of 2.16 Å.", "With the Fermi level less than 0.49 eV below the conduction-band bottom its energy is below zero, so it would form until it had pushed the Fermi level back.", "Another form of this crystal is 4 meV per atom lower, so this one may be unstable to a distortion that this supercell can't hold."]}, "run_times": {"this_property": ["Our DFT code, r²SCAN single point (10 atoms, 36 k-points): 8 s on 4 vCPUs (AMD EPYC).", "Our DFT code, HSE06 single point with band energies (10 atoms, 80 k-points, bands at 2 k-points): 86 s on 16 vCPUs (AMD EPYC).", "Our DFT code, r²SCAN single point with band energies (10 atoms, 100 k-points, bands at 4 k-points): 8 s on 4 vCPUs (AMD EPYC).", "Our DFT code, r²SCAN DFPT Γ-point phonons, permittivity and Born charges with their ground state (10 atoms, 80 k-points, further k-points of its own for the field's response): 44 s on 16 vCPUs (AMD EPYC).", "pydefect, finite-size charge corrections, 16 runs: 2 to 3 s each on 4 vCPUs (AMD EPYC), summing to 37 s.", "Its runs, timed or not, include those on the perfect crystal, and any on an element, but not those behind its hull of competing phases."]}}